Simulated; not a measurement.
{"formula": "Tl2Mg(CO3)2", "space_group": "R-3", "property": "refractive index and optical absorption", "method": {"name": "r²SCAN+rVV10 by independent particles, moved to HSE06's gap, without excitons, local fields, phonons or spin–orbit coupling", "program": "dft", "known_error": "In our tests on 54 crystals with direct gaps over 1.2 eV, it missed the refractive index measured below the gap by 3% on average, while Abbe numbers were about a quarter too high, and absorption near the edge was often only half the measured."}, "notes": ["Local fields would lower the index and the absorption most for light polarised perpendicular to its layers. In our tests on four layered semiconductors, that index less the one within the layers was 0.2 to 0.6 too high, so a large birefringence may be half the real one, and a small one many times too small or of the wrong sign. If p, d or f levels of Tl form a band edge, spin–orbit coupling mixes them, which can shrink the spread between polarisations.", "The onsets share the error of HSE06's gap. In our tests on 150 semiconductors to which it gave 1 to 4 eV, HSE06 missed the measured gap by 0.3 eV on average, and was up to about 1 eV too narrow in ionic ones.", "Coordinates of k are in the reciprocal axes of the conventional cell.", "The remaining notes are on the crystal's structure and ground state.", "The gap in r²SCAN+rVV10 is typically 20 to 30% too narrow, by our tests.", "With spin–orbit coupling a gap in r²SCAN+rVV10 is usually too narrow, so it needn't be nearer the real one than the gap without."], "caution": "Some of these results are doubtful; see the notes after them.", "structure": {"cell": {"a": 4.961, "c": 22.109}, "sites": [["Tl", "6c", 0, 0, 0.2152], ["Mg", "3a", 0, 0, 0], ["C", "6c", 0, 0, 0.3865], ["O", "18f", 0.047, 0.4488, 0.2789]], "relaxed_in": "r²SCAN+rVV10", "starting_structure": "a calculated one, made by putting other elements into a structure from the Materials Project or the Crystallography Open Database and relaxing it with the learned potential PET-OMat"}, "values": {"refractive_index_at_long_wavelengths": 1.94, "electronic_permittivity": 3.76, "refractive_index_at_589_nm": 2.0, "refractive_index_at_589_nm_by_polarisation": {"across c": 2.07, "along c": 1.86}, "birefringence_at_long_wavelengths": 0.18, "birefringence_at_589_nm": 0.203, "abbe_number": 21, "onset_of_direct_absorption_at_1_per_μm_eV": 4.52, "onset_above_band_gap_eV": 0.94, "onset_of_direct_absorption_at_10_per_μm_eV": 4.56, "direct_absorption_at_589_nm_per_μm": 0, "efficiency_of_an_ideal_solar_cell_0.5_μm_thick_by_direct_absorption_percent": 0.0}, "ground_state": {"method": "r²SCAN+rVV10", "program": "dft", "energy_above_hull_meV_per_atom": 4, "magnetic_order": "none"}, "notes_on_the_results": {"notes": ["Every transition is moved up by 0.84 eV, which makes the least direct gap 4.52 eV, as in HSE06. The band gap in HSE06 is 3.59 eV, and without phonons nothing is absorbed between the two.", "The transition across r²SCAN+rVV10's least direct gap, at a point near k = (0.63, −0.36, 0.37), is allowed: its Kane energy 2|p|²/m is 1.01 eV, as a mean over polarisations (1.5 across c and 0.04 along c).", "Some polarisation reaches 1 per μm at 4.52 eV, and at 4.61 eV all of them do, a spread of 0.09 eV. By axis, it is first reached at 4.52 eV across c and 4.61 eV along c.", "Up to 12 eV, the mean ε₂, smoothed by 0.1 eV, has peaks of 5.2 at 5.0 eV, 5.6 at 6.1 eV and 3.6 at 8.6 eV.", "Spin–orbit coupling, which is left out, narrows the least direct gap by 0.12 eV, and may move the onsets by as much."]}, "run_times": {"this_property": ["HSE06 single point with band energies (11 atoms, 64 k-points, bands at 3 k-points): 10 s on 16 vCPUs (AMD EPYC).", "r²SCAN+rVV10 single point with independent-particle optics (11 atoms, 108 k-points, 74 bands, k·p interpolation between the k-points): 28 s on 4 vCPUs (Intel Xeon).", "r²SCAN+rVV10 single point with independent-particle optics (11 atoms, 108 k-points, 1 k-point for the optics, 20 empty bands): 15 s on 4 vCPUs (AMD EPYC).", "Together these used 5.5 vCPU-minutes."]}}